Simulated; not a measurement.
{"formula": "CaCO3", "space_group": "Pnma", "property": "relaxed structure and ground state", "method": {"name": "r²SCAN", "program": "dft", "in_general": "The crystal is relaxed with density functional theory in a plane-wave PAW code, using r²SCAN, a meta-GGA functional, with spin. DFT starts from a learned potential's guess (PET-MAD or PET-OMat) where that lies near the starting structure, and from the starting structure too where the guess goes far. A few collinear magnetic orders are tried wherever a moment survives, and the relaxation keeps the starting symmetry unless such an order lowers it. All this is at 0 K, for perfectly ordered crystals, without zero-point energy, spin–orbit coupling, a Hubbard U or long-range dispersion forces."}, "structure": {"cell": {"a": 5.695, "b": 4.956, "c": 7.945}, "sites": [["Ca", "4c", 0.2404, 0.25, 0.0848], ["C", "4c", 0.0866, 0.25, 0.7377], ["O", "4c", 0.0972, 0.25, 0.5769], ["O", "8d", 0.0884, 0.0258, 0.8195]], "relaxed_in": "r²SCAN", "starting_structure": "a measured one from the Crystallography Open Database", "before_relaxation": {"space_group": "Pnma", "cell": {"a": 5.743, "b": 4.962, "c": 7.969}, "sites": [["Ca", "4c", 0.2401, 0.25, 0.085], ["C", "4c", 0.0824, 0.25, 0.7381], ["O", "4c", 0.0945, 0.25, 0.5776], ["O", "8d", 0.0873, 0.025, 0.8199]]}}, "values": {"volume_Å3_per_atom": 11.21, "density_g_per_cm3": 2.96, "formation_energy_eV_per_atom": -2.433, "cohesive_energy_eV_per_atom": 6.08, "band_gap_eV": 4.9, "least_direct_gap_eV": 4.9, "magnetic_order": "none"}, "measured": ["Measured at an unlisted temperature: a = 5.743 Å, b = 4.962 Å and c = 7.969 Å (Caspi et al., Acta Crystallographica B, 2005; COD 2100187). The relaxed volume is 1.2% smaller. In the measured cell, the relaxed fractional coordinates put every atom within 0.03 Å of its measured place."], "notes_on_the_results": {"notes": ["Relaxed CaCO₃: space group Pnma, 20 atoms in the primitive cell, 11.21 Å³ per atom, 2.96 g/cm³", "Neighbours: Ca has 9 O at 2.40 to 2.65 Å. C has 3 O (1 at 1.28 and 2 at 1.29 Å). O1 has 1 C at 1.28 Å and 3 Ca (1 at 2.40 and 2 at 2.65 Å). O2 has 1 C at 1.29 Å and 3 Ca (1 at 2.44, 1 at 2.51 and 1 at 2.54 Å). The shortest Ca–C distance is 2.89 Å and Ca–Ca 3.87 Å.", "Formation energy: −2.433 eV per atom, from fcc Ca (space group Fm-3m), graphite (space group P6_3/mmc) and O₂ molecules.", "Magnetism: no moments survive from a start with parallel spins.", "Band gap (r²SCAN): 4.90 eV, direct, at Γ. The valence bands are as high at a point near k = (0.4, 0, 0), to within 0.01 eV. Here k is in the reciprocal axes of the conventional cell."]}, "run_times": {"this_calculation": ["r²SCAN single point, 2 runs (20 atoms): 11 s (180 k-points) and 21 s (54 k-points, spin-polarised) on 4 vCPUs (AMD EPYC).", "r²SCAN relaxation (20 atoms, 54 k-points, 8 steps): 15 s on 16 vCPUs (AMD EPYC).", "r²SCAN single point with band energies (20 atoms, 54 k-points, bands at 72 k-points): 8 s on 16 vCPUs (AMD EPYC).", "r²SCAN single point with band energies (20 atoms, 54 k-points, bands at 11 k-points): 7 s on 4 vCPUs (AMD EPYC).", "Together these used 8.7 vCPU-minutes."]}}